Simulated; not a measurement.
{"series": "As between the atoms in cubic BN, at each charge, as a scatterer of heat", "what_changes": "the charge", "about": "These values are gathered from the members' own records, and the series may have further members that aren't given here. A pair of members is compared in the methods that have both. The methods disagree on it if two put it in opposite orders, each by more than any stated margin, and it's otherwise too close to tell if one is within that margin. Signs are counted likewise. A percentage is null where the mean size is within the margin. Agreement between methods doesn't show that they're right.", "quantities": [{"quantity": "the thermal resistivity that 1e20 defects per cm³ add at 300 K, in m K/kW", "methods_and_checks": ["Each value is from VASP's force constants in that method, our T-matrix for one defect, and phono3py's Boltzmann equation, with our own sum over the three lowest branches. HSE06 and PBEsol take part of their force constants from r²SCAN, so the three aren't independent. Scattering by free carriers is left out, and for dopants that give them the measured added resistivity is typically four times r²SCAN's. For other impurities r²SCAN's is typically off by a factor of 1.6, either way. Both missed our pass mark of 1.5. Defects nearly always lower the conductivity, so the tally of signs says little here."], "members": [{"member": "a charge of +3", "r²SCAN": 3.64, "HSE06": 3.32, "PBEsol": 3.47}, {"member": "a charge of −1", "r²SCAN": 2.87, "HSE06": 2.67, "PBEsol": 2.77}], "agreement": {"all methods": {"on_each_member's_sign": {"agree": 2, "disagree": 0}, "on_each_pair's_order": {"agree": 1, "disagree": 0}}, "HSE06 against r²SCAN": {"on_each_member's_sign": {"agree": 2, "disagree": 0}, "on_each_pair's_order": {"agree": 1, "disagree": 0}, "mean_difference": -0.26, "mean_absolute_difference_as_percent_of_the_mean_size": 8.0, "mean_absolute_difference_in_changes_between_members_as_percent_of_their_mean_size": 15.6}, "PBEsol against r²SCAN": {"on_each_member's_sign": {"agree": 2, "disagree": 0}, "on_each_pair's_order": {"agree": 1, "disagree": 0}, "mean_difference": -0.135, "mean_absolute_difference_as_percent_of_the_mean_size": 4.1, "mean_absolute_difference_in_changes_between_members_as_percent_of_their_mean_size": 9.1}}}, {"quantity": "the fall in the conductivity, as a mean over directions, at 300 K with 1e20 defects per cm³, in per cent", "methods_and_checks": ["Each value is from VASP's force constants in that method, our T-matrix for one defect, and phono3py's Boltzmann equation, with our own sum over the three lowest branches. HSE06 and PBEsol take part of their force constants from r²SCAN, so the three aren't independent. Scattering by free carriers is left out, and for dopants that give them the measured added resistivity is typically four times r²SCAN's. For other impurities r²SCAN's is typically off by a factor of 1.6, either way. Both missed our pass mark of 1.5. Defects nearly always lower the conductivity, so the tally of signs says little here."], "members": [{"member": "a charge of +3", "r²SCAN": 74.1, "HSE06": 74.4, "PBEsol": 74.6}, {"member": "a charge of −1", "r²SCAN": 69.3, "HSE06": 70.1, "PBEsol": 70.1}], "agreement": {"margin": 1.0, "all methods": {"on_each_member's_sign": {"agree": 2, "disagree": 0}, "on_each_pair's_order": {"agree": 1, "disagree": 0}}, "HSE06 against r²SCAN": {"on_each_member's_sign": {"agree": 2, "disagree": 0}, "on_each_pair's_order": {"agree": 1, "disagree": 0}, "mean_difference": 0.55, "mean_absolute_difference_as_percent_of_the_mean_size": 0.8, "mean_absolute_difference_in_changes_between_members_as_percent_of_their_mean_size": 10.4}, "PBEsol against r²SCAN": {"on_each_member's_sign": {"agree": 2, "disagree": 0}, "on_each_pair's_order": {"agree": 1, "disagree": 0}, "mean_difference": 0.65, "mean_absolute_difference_as_percent_of_the_mean_size": 0.9, "mean_absolute_difference_in_changes_between_members_as_percent_of_their_mean_size": 6.2}}}]}